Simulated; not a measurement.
{"formula": "Fe2RhSe4", "space_group": "C2/m", "property": "orbital make-up of the electronic states", "method": {"name": "r²SCAN+rVV10, with Löwdin's projections of the states", "program": "our DFT code", "known_error": "In our tests on 61 crystals, our DFT code and VASP agreed within 0.05 eV on a centre and 1 point on a share nine times in ten, but another choice of orbitals often changes a share by 10 to 60% of itself, and typically moves a centre by 0.1 eV, or by 0.3 for an early metal's d and 0.7 for a metal's p."}, "notes": ["Our DFT code projects the states on free atoms' orbitals, made orthogonal by Löwdin's method, and our own script averages over energy, so counts and shares are approximate.", "A shell's centre is the mean energy of the middle 80% of its filled states, over all its element's atoms, and its marks are the means around their 10% and 90% points. Its count includes its share of the bonds, so a formally empty shell has one too.", "Energies are from the Fermi level, and states are counted down to −12 eV, or −17 for Se 4p. A shell may have gaps between its marks, so its centre is a mean and needn't be a level. Weight in a distant band can pull a mark far out, and the centre too.", "Densities of states are of both spins, and are converged to about 5%, except beside narrow peaks and in dips. Those at the Fermi level are averaged over about 0.1 eV, so beside a steep edge they take in its tail.", "The rest of the states lies in shells that aren't named, such as most elements' outer s, or in no orbital, as between the atoms. Most metals' empty p shells aren't projected on, so their neighbours' counts and shares take in part of that weight.", "These states are calculated without spin–orbit coupling, which would split Se 4p.", "The remaining notes are on the crystal's structure and ground state.", "Without a U, r²SCAN+rVV10 can turn an insulating sulfide or selenide with moments into a metal, as r²SCAN did GaV₄S₈ in our tests, though most such metals had no gap in HSE06 either.", "r²SCAN+rVV10 can give a metal moments that are too large, or that the real one lacks, and can choose the wrong order."], "caution": "The crystal's structure or ground state is in some doubt; see the notes after the results.", "structure": {"cell": {"a": 12.77, "b": 3.413, "c": 6.235, "beta": 89.66}, "sites": [["Fe", "4i", 0.2076, 0, 0.1423], ["Rh", "2a", 0, 0, 0], ["Se", "4i", 0.1641, 0, 0.7634], ["Se", "4i", 0.4278, 0, 0.74]], "relaxed_in": "r²SCAN+rVV10", "starting_structure": "a calculated one from the Alexandria database"}, "values": {"filled_shells": {"Fe 3d": {"electrons_per_atom": 6.5, "centre_eV": -3.29, "lower_mark_eV": -5.3, "upper_mark_eV": -0.8}, "Rh 4d": {"electrons_per_atom": 8.0, "centre_eV": -2.8, "lower_mark_eV": -5.3, "upper_mark_eV": -0.8}, "Se 4p": {"electrons_per_atom": 4.5, "centre_eV": -3.77, "lower_mark_eV": -6.0, "upper_mark_eV": -1.1}}, "states_at_the_fermi_level_per_eV_per_atom": 0.42, "mean_states_per_eV_per_atom_in_ranges_from_the_fermi_level": {"−1.5 to 0 eV": 0.71, "−0.3 to 0 eV": 0.51, "0 to 0.3 eV": 0.37, "0 to 1.5 eV": 0.7}, "shares_at_the_fermi_level_percent": {"Fe 3d": 45, "Se 4p": 36, "Rh 4d": 14, "the rest": 5}, "states_at_the_fermi_level_per_eV_per_atom_of_its_element": {"Fe 3d": 0.66, "Rh 4d": 0.42, "Se 4p": 0.26}}, "ground_state": {"method": "r²SCAN+rVV10", "program": "our DFT code", "energy_above_hull_meV_per_atom": 99, "magnetic_order": "antiferromagnetic"}, "notes_on_the_results": {"notes": ["Within 1.5 eV of the Fermi level the density of states, per eV and atom and averaged over about 0.1 eV, is highest (1.03) at +1.35 eV. Within 1.5 eV of the Fermi level it is lowest (0.28) at +0.30 eV.", "The remaining notes are on the crystal's structure and ground state.", "In its magnetic order, a distortion strains the crystal by up to 1.0% and shifts atoms by up to 0.09 Å, which is averaged out in the structure that is given."]}, "run_times": {"this_property": ["Our DFT code, r²SCAN+rVV10 single point with density of states (14 atoms, 6×6×6 k-mesh, 1,210-point k-mesh for the density of states, spin-polarised): 6.8 min on 16 vCPUs (Intel Xeon)."]}}